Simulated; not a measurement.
{"formula": "BaHfGeO5", "space_group": "C2/c", "property": "refractive index and optical absorption", "method": {"name": "r²SCAN by independent particles, moved to HSE06's gap, without excitons, local fields, phonons or spin–orbit coupling", "program": "dft", "known_error": "In our tests on 54 crystals with direct gaps over 1.2 eV, it missed the refractive index measured below the gap by 3% on average, while Abbe numbers were about a quarter too high, and absorption near the edge was often only half the measured."}, "notes": ["The remaining notes are on the crystal's structure and ground state.", "The gap in r²SCAN is typically 20 to 30% too narrow, by our tests."], "values": {"refractive_index_at_long_wavelengths": 1.85, "electronic_permittivity": 3.42, "refractive_index_at_589_nm": 1.88, "refractive_index_at_589_nm_by_polarisation": {"nearly perpendicular to the bc plane": 1.84, "along b": 1.88, "at 10° from c": 1.9}, "birefringence_at_long_wavelengths": 0.056, "birefringence_at_589_nm": 0.061, "abbe_number": 47, "onset_of_direct_absorption_at_1_per_μm_eV": 5.65, "onset_above_band_gap_eV": 0.29, "onset_of_direct_absorption_at_10_per_μm_eV": 6.63, "direct_absorption_at_589_nm_per_μm": 0, "efficiency_of_an_ideal_solar_cell_0.5_μm_thick_by_direct_absorption_percent": 0.0}, "structure": {"cell": {"a": 7.142, "b": 9.547, "c": 7.619, "beta": 113.71}, "sites": [["Ba", "4e", 0, 0.3315, 0.25], ["Hf", "4a", 0, 0, 0], ["Ge", "4e", 0, 0.6875, 0.25], ["O", "4e", 0, 0.0649, 0.25], ["O", "8f", 0.0906, 0.206, 0.6108], ["O", "8f", 0.192, 0.425, 0.9054]], "relaxed_in": "r²SCAN", "starting_structure": "a calculated one from the Alexandria database"}, "ground_state": {"method": "r²SCAN", "program": "dft", "energy_above_hull_meV_per_atom": 9, "magnetic_order": "none"}, "notes_on_the_results": {"notes": ["Every transition is moved up by 1.13 eV, which makes the least direct gap 5.37 eV, as in HSE06. That is also its band gap, to within 0.02 eV.", "The transition across r²SCAN's least direct gap, at Γ, is weak: its Kane energy 2|p|²/m is 0.31 eV, as a mean over polarisations. The first transition at that point whose mean Kane energy is 1 eV or more lies 0.19 eV higher.", "Some polarisation reaches 1 per μm at 5.58 eV, and at 6.13 eV all of them do, a spread of 0.55 eV. The first polarisation lies along b and the last at 20° from a, 90° apart.", "Up to 12 eV, the mean ε₂, smoothed, has a peak of 4.4 at 7.7 eV.", "The onsets share the error of HSE06's gap. In our tests on crystals other than halides to which it gave 4 to 6 eV, HSE06 missed 14 measured band gaps by 0.4 eV on average, nearly always too narrow, and 28 edges of absorption by as much, either way."]}, "run_times": {"this_property": ["HSE06 single point with band energies (16 atoms, 24 k-points, bands at 3 k-points): 21 s on 16 vCPUs (AMD EPYC).", "r²SCAN single point with independent-particle optics, 2 runs (16 atoms, 84 k-points): 29 s (1 k-point for the optics, 49 empty bands) and 10 min (71 empty bands) on 4 vCPUs (AMD EPYC).", "Together these used 48 vCPU-minutes."]}}